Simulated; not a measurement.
{"formula": "Zn2Mo3O8", "space_group": "P6_3mc", "property": "an insulator's quasiparticle gap, as photoemission measures it", "method": {"name": "a repeat of G₀W₀, starting from the crystal as relaxed in r²SCAN+U (U = 2.7 eV on Mo)", "program": "VASP 6.6.1", "settings": {"start": "r²SCAN"}, "as_run": ["G₀W₀ was repeated only on a coarser k-mesh and with the smaller bases, with no estimate of the repeat's own error. The corrections for finer meshes and for the largest basis are our DFT code's in both results, and are unchecked."], "by_quantity": ["band gap, least direct gap: G₀W₀ from r²SCAN"], "the_first_calculation_in_general": "One step of many-body perturbation theory corrects a starting functional's band edges for screened exchange and correlation. Excitons, phonons and spin–orbit coupling, which usually lower absorption edges, are left out. Started from r²SCAN it averaged 0.1 eV above 24 simple solids' measured gaps, and started from HSE06 0.3, scattering by 0.2. From r²SCAN, shallow filled d levels left gaps too narrow, by 1.4 eV in CuCl and 0.5 in ZnO, probably partly because our basis is incomplete. Our DFT code calculates the quasiparticle levels. Our own scripts extrapolate them in plane waves and k-points, interpolate the corrections onto the crystal's denser bands, and for heavy atoms may estimate spin–orbit coupling from its effect in r²SCAN."}, "caution": "Some of these results are doubtful; see the notes after them.", "values": {"band_gap_by_G₀W₀_from_r²SCAN_in_eV": 2.87, "least_direct_gap_by_G₀W₀_from_r²SCAN_in_eV": 2.9, "excess_of_the_least_direct_gap_over_the_band_gap_by_G₀W₀_from_r²SCAN_in_eV": 0.03}, "structure": {"cell": {"a": 5.773, "c": 9.91}, "sites": [["Zn", "2b", "1/3", "2/3", 0], ["Zn", "2b", "1/3", "2/3", 0.4318], ["Mo", "6c", 0.1454, 0.8546, 0.6982], ["O", "2a", 0, 0, 0.0554], ["O", "2b", "1/3", "2/3", 0.8039], ["O", "6c", 0.1669, 0.8331, 0.3146], ["O", "6c", 0.4882, 0.5118, 0.5831]], "relaxed_in": "r²SCAN+U (U = 2.7 eV on Mo)", "starting_structure": "a measured one from the Crystallography Open Database"}, "notes_on_the_results": {"notes": ["VASP repeated G₀W₀ from r²SCAN on the ground state's structure, with its own PAW files, on 4 k-points. A band edge lies off that mesh, so the two codes are taken to differ there as they do on it. VASP also repeated the runs that extrapolate the basis, up to a cutoff of 165 eV in the screening, on a coarse mesh. The corrections for finer meshes and higher cutoffs are our DFT code's.", "Band gap by G₀W₀: 2.87 eV with VASP's runs in place of those of our DFT code, against 2.90 from our DFT code alone. The least direct gap is 2.90 eV, against 2.93.", "G₀W₀ was repeated only on a coarser k-mesh and with the smaller bases, with no estimate of the repeat's own error. The corrections for finer meshes and for the largest basis are our DFT code's in both results, and are unchecked."]}, "run_times": {"this_calculation": ["VASP, G₀W₀@r²SCAN quasiparticle energies with their ground state, 2 runs (26 atoms, 4 k-points): 12 min (832 bands, 105 eV screening cutoff) and 13 min (784 bands, 100 eV screening cutoff) on 16 vCPUs.", "VASP, G₀W₀@r²SCAN quasiparticle energies with their ground state (26 atoms, 4 k-points, 1,500 bands, 165 eV screening cutoff): 8.5 min on 60 vCPUs (Intel Xeon).", "Together these used 15 vCPU-hours."]}}